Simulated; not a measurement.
{"formula": "LuGa", "space_group": "Cmcm", "property": "magnetic ordering temperature, exchange couplings and magnons", "method": {"name": "r²SCAN linear response, with a classical Monte Carlo", "program": "The DFT code and UppASD 6.0.2"}, "notes": ["The spins are turned slightly, with all the electrons free to relax, and the energy is mapped on E = −Σ J e·e over pairs of unit vectors, so a positive J favours parallel spins.", "The Curie–Weiss temperature is much rougher than an ordering temperature, and can have the wrong sign where couplings compete.", "A coupling's neighbours are the number of such pairs that an atom of its first site has, on average."], "caution": "Some of these results are doubtful; see the notes after them.", "values": {"curie_temperature_K": 52, "mean_field_temperature_K": 59, "curie_weiss_temperature_K": 59, "model_keeps_the_order": true, "magnon_bandwidth_meV": 189, "mean_spins_with_what_they_induce_μB": {"Lu": 0.2}, "chief_couplings": [{"pair": "Lu–Lu", "distance_Å": 3.54, "neighbours": 2, "J_meV": 0.53}, {"pair": "Lu–Lu", "distance_Å": 3.72, "neighbours": 4, "J_meV": 1.07}, {"pair": "Lu–Lu", "distance_Å": 3.97, "neighbours": 2, "J_meV": 0.55}, {"pair": "Lu–Lu", "distance_Å": 4.21, "neighbours": 2, "J_meV": 0.62}, {"pair": "Lu–Lu", "distance_Å": 5.66, "neighbours": 4, "J_meV": 0.2}, {"pair": "Lu–Lu", "distance_Å": 6.64, "neighbours": 2, "J_meV": 0.27}, {"pair": "Lu–Lu", "distance_Å": 6.92, "neighbours": 8, "J_meV": 0.17}]}, "structure": {"cell": {"a": 4.206, "b": 10.52, "c": 3.975}, "sites": [["Lu", "4c", 0, 0.1391, 0.25], ["Ga", "4c", 0, 0.4227, 0.25]], "relaxed_in": "r²SCAN", "starting_structure": "a calculated one from the Materials Project"}, "ground_state": {"method": "r²SCAN", "program": "dft", "energy_above_hull_meV_per_atom": 0, "magnetic_order": "ferromagnetic", "kind_of_order_is_decided_in_this_method": false}, "notes_on_the_results": {"notes": ["No d or f shell in it has a moment of over 0.25 μB, so the model takes the atoms with the largest moments for its spins. Such moments needn't act as rigid spins, so its temperatures may be far off.", "In this calculation it is a metal.", "All of one atom's couplings add up to: Lu +15.3 meV. The model fades them out between 12 and 24 Å, and each sum is of the faded ones, though the chief couplings are given whole. Couplings that aren't listed change these sums markedly.", "In the model this order is stable against every small turn, so no spiral, canting or other order lies lower.", "Moments this small change their size as they turn, which the model leaves out, so the temperatures may be wrong by a factor of two or more.", "The magnons are from linear spin-wave theory without anisotropy, and the stiffness D of ħω = Dq² is 473 meV Å², the geometric mean of three principal values that run from 340 to 570. That is an exchange stiffness A of 0.85 pJ/m. But the long waves depend too much on distant couplings for that to be given as a value. The higher magnons would be broadened by the electrons' spin flips. The model holds these small moments at a fixed size, so its magnons may be far off.", "The response is on a k-mesh of 1,404 points, with a smearing of 0.1 eV.", "A metal's distant couplings converge slowly. In our test on 142 metals of up to 16 atoms, by the force theorem, a k-mesh 1.5 times as fine, with the couplings faded out by 36 Å, changed the mean-field temperature by a median 1%. It changed those stiffnesses and magnon speeds that we would give as values by a median 3%, and one in ten by over 14%, and it reversed the order's stability against small turns in 9 of the metals.", "The remaining notes are on the crystal's structure and ground state.", "The magnetic order is undecided, since the lowest states are too close to rank with confidence. DFT often gives a metal weak moments that the real one lacks, so this one's may not be real."]}, "run_times": {"this_property": ["r²SCAN single point (4 atoms, 160 k-points, spin-polarised, light settings): 9 s on 4 vCPUs (AMD EPYC).", "r²SCAN single point with exchange couplings (4 atoms, 1,404 k-points, spin-polarised): 5.5 min on 8 vCPUs (AMD EPYC).", "UppASD, classical Heisenberg Monte Carlo temperature scan with the model's ground state and spin waves (2 spins and 1,304 couplings per cell, supercells of some thousands of spins): 4.1 min on 4 vCPUs (Intel Xeon).", "Together these used 61 vCPU-minutes."]}}